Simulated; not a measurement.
{"formula": "La4PtPTe2", "space_group": "P2/m", "property": "orbital make-up of the electronic states", "method": {"name": "r²SCAN+rVV10, with Löwdin's projections of the states", "program": "our DFT code", "known_error": "In our tests on 61 crystals, our DFT code and VASP agreed within 0.05 eV on a centre and 1 point on a share nine times in ten, but another choice of orbitals often changes a share by 10 to 60% of itself, and typically moves a centre by 0.1 eV, or by 0.3 for an early metal's d and 0.7 for a metal's p."}, "notes": ["Our DFT code projects the states on free atoms' orbitals, made orthogonal by Löwdin's method, and our own script averages over energy, so counts and shares are approximate.", "A shell's centre is the mean energy of the middle 80% of its filled states, over all its element's atoms, and its marks are the means around their 10% and 90% points. Its count includes its share of the bonds, so a formally empty shell has one too.", "Energies are from the Fermi level, and states are counted down to −12 eV, or −17 for La 5d, P 3p, Te 5s and Te 5p. A shell may have gaps between its marks, so its centre is a mean and needn't be a level. Weight in a distant band can pull a mark far out, and the centre too.", "Densities of states are of both spins, and are converged to about 5%, except beside narrow peaks and in dips. Those at the Fermi level are averaged over about 0.1 eV, so beside a steep edge they take in its tail.", "The rest of the states lies in shells that aren't named, such as most elements' outer s, or in no orbital, as between the atoms. Most metals' empty p shells aren't projected on, so their neighbours' counts and shares take in part of that weight.", "The d shell of La is wide enough to take in part of the neighbours' states, so its weight in the filled states and at the Fermi level can be too high.", "The f shell of La is empty in the free atom, so its count is mixed in from other states, and its weight in the filled states and at the Fermi level depends much on the projection.", "These states are calculated without spin–orbit coupling, which would split Pt 5d and Te 5p."], "values": {"filled_shells": {"La 5d": {"electrons_per_atom": 2.1, "centre_eV": null, "lower_mark_eV": null, "upper_mark_eV": -0.1}, "La 4f": {"electrons_per_atom": 0.2, "centre_eV": -2.43, "lower_mark_eV": -4.3, "upper_mark_eV": -0.2}, "Pt 5d": {"electrons_per_atom": 8.9, "centre_eV": -3.57, "lower_mark_eV": -4.0, "upper_mark_eV": -3.0}, "P 3p": {"electrons_per_atom": 3.8, "centre_eV": -2.45, "lower_mark_eV": -3.4, "upper_mark_eV": -2.1}, "Te 5s": {"electrons_per_atom": 1.6, "centre_eV": -11.67, "lower_mark_eV": -11.8, "upper_mark_eV": -11.4}, "Te 5p": {"electrons_per_atom": 4.4, "centre_eV": -3.35, "lower_mark_eV": -4.3, "upper_mark_eV": -2.3}}, "states_at_the_fermi_level_per_eV_per_atom": 0.75, "mean_states_per_eV_per_atom_in_ranges_from_the_fermi_level": {"−1.5 to 0 eV": 0.25, "−0.3 to 0 eV": 0.97, "0 to 0.3 eV": 0.6, "0 to 1.5 eV": 0.71}, "shares_at_the_fermi_level_percent": {"La 5d": 73, "La 4f": 6, "Te 5p": 3, "Pt 5d": 2, "P 3p": 1, "the rest": 14}, "states_at_the_fermi_level_per_eV_per_atom_of_its_element": {"La 5d": 1.1, "La 4f": 0.091, "Pt 5d": 0.14, "P 3p": 0.091, "Te 5s": 0.013, "Te 5p": 0.087}}, "structure": {"cell": {"a": 7.698, "b": 4.306, "c": 7.862, "beta": 109.2}, "sites": [["La", "2m", 0.2665, 0, 0.7768], ["La", "2n", 0.2321, 0.5, 0.2127], ["Pt", "1a", 0, 0, 0], ["P", "1e", 0.5, 0.5, 0], ["Te", "1f", 0, 0.5, 0.5], ["Te", "1g", 0.5, 0, 0.5]], "relaxed_in": "r²SCAN+rVV10", "starting_structure": "a calculated one from the Alexandria database"}, "ground_state": {"method": "r²SCAN+rVV10", "program": "our DFT code", "energy_above_hull_meV_per_atom": 56, "magnetic_order": "none"}, "notes_on_the_results": {"notes": ["Part of La 5d lies far down, among the s bands, which pull its lower mark down to −6.8 eV, and can pull its centre too, which comes out at −2.64 eV, so neither is given as a value.", "Within 1.5 eV of the Fermi level the density of states, per eV and atom and averaged over about 0.1 eV, is highest (1.21) at the upper end of that range. Unaveraged, it is under 0.002, as in a gap or a very light band, from about −1.57 to −0.72 eV."]}, "run_times": {"this_property": ["Our DFT code, r²SCAN+rVV10 single point with density of states (8 atoms, 200 k-points, 1,215-point k-mesh for the density of states): 47 s on 16 vCPUs (AMD EPYC)."]}}